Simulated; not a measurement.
{"formula": "La2RuIrIn4", "space_group": "Amm2", "property": "plasma frequency and Fermi velocity", "method": {"name": "r²SCAN", "program": "The DFT code and BoltzTraP2 26.3.1", "known_error": "In our tests on 28 metals, its plasma frequencies missed the measured ones by 13% in the median and were mostly too high, most of all in the magnets Fe and FeSn, at 1.7 and 2.6 times the measured."}, "notes": ["BoltzTraP2 interpolated the bands from 1328 irreducible k-points. The sums over the Fermi surface are at 300 K, without spin–orbit coupling. The plasma frequency is Drude's, unscreened. All electrons are taken to have one mean free path λ, which isn't calculated. Correlations that make electrons heavier are left out."], "values": {"plasma_frequency_eV": 3.35, "rms_fermi_velocity_1e5_m_per_s": 5.09, "resistivity_times_mean_free_path_1e-16_ohm_m2": 23.9, "lowest_plasma_frequency_eV": 2.98, "highest_plasma_frequency_eV": 3.78, "resistivity_times_mean_free_path_along_best_axis_1e-16_ohm_m2": 19.2, "resistivity_times_mean_free_path_along_worst_axis_1e-16_ohm_m2": 28.7}, "structure": {"cell": {"a": 8.182, "b": 4.517, "c": 10.086}, "sites": [["La", "2a", 0, 0, 0], ["La", "2b", 0.5, 0, 0.114], ["Ru", "2a", 0, 0, 0.244], ["Ir", "2b", 0.5, 0, 0.8434], ["In", "4c", 0.2012, 0, 0.7039], ["In", "4c", 0.2969, 0, 0.3996]], "relaxed_in": "r²SCAN", "starting_structure": "a calculated one from the Open Quantum Materials Database"}, "ground_state": {"method": "r²SCAN", "program": "dft", "energy_above_hull_meV_per_atom": 0, "magnetic_order": "none"}, "notes_on_the_results": {"notes": ["The plasma frequency is 3.78 eV along b, 3.24 along a and 2.98 along c, with a root mean square of 3.35. On their own k-mesh, these sums have 0.39 states per eV and atom at the Fermi level.", "The resistivity times λ is 19.2 × 10⁻¹⁶ Ω m² along b, 25.9 along a and 28.7 along c, with a harmonic mean of 23.9."]}, "run_times": {"this_property": ["r²SCAN single point with band energies (8 atoms, 240 k-points, bands at 75 k-points): 41 s on 4 vCPUs (AMD EPYC).", "r²SCAN single point with band energies, 6 runs (8 atoms, 240 k-points): from 20 s (bands at 200 k-points) to 54 s (bands at 1,328 k-points) on 16 vCPUs, summing to 3.0 min.", "BoltzTraP2, band interpolation and Boltzmann transport, 4 runs (8 atoms, 5 bands): from 3 s (75 irreducible k-points) to 9 s (1,328 irreducible k-points) on 4 vCPUs (AMD EPYC), summing to 20 s.", "Together these used 53 vCPU-minutes."]}}